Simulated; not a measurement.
{"formula": "Pb2CrCl6", "space_group": "P2_1/c", "property": "magnetic ordering temperature, exchange couplings and magnons", "method": {"name": "r²SCAN+U+rVV10 (U = 1 eV on Cr) fit to collinear orders' energies, with a classical Monte Carlo", "program": "The DFT code and UppASD 6.0.2", "known_error": "On oxides and fluorides with a U it was mostly too low, and came within a quarter of the measured ordering temperature for 7 of 9 in our first test but only 1 of 11 in a second, where it gave 0.1 to 2 times the measured one, and it was far too high for a ferromagnetic iodide."}, "notes": ["The couplings are from the energies of collinear orders, with the relaxed crystal held. 13 runs were made, in cells of up to 36 atoms. The k-meshes have 12 to 24 points.", "The magnons are from linear spin-wave theory without anisotropy.", "The Curie–Weiss temperature is much rougher than an ordering temperature, and can have the wrong sign where couplings compete.", "A coupling's neighbours are the number of such pairs that an atom of its first site has, on average.", "With the same couplings, quantum spins S would have mean-field and Curie–Weiss temperatures (S + 1)/S times as large as these classical ones.", "With a U the couplings and magnons may still be too strong. Classical spins order too low, which can hide that in the temperature.", "The values leave out spin–orbit coupling.", "The remaining notes are on the crystal's structure and ground state.", "In our tests on five chlorides and bromides, the gap in r²SCAN with a U was up to 1.5 eV too narrow.", "With spin–orbit coupling a gap in r²SCAN+U+rVV10 is usually too narrow, so it needn't be nearer the real one than the gap without.", "r²SCAN+U+rVV10 can choose the wrong magnetic order, or give one to a crystal that really has none."], "caution": "Some of these results are doubtful; see the notes after them.", "structure": {"cell": {"a": 6.801, "b": 5.078, "c": 14.173, "beta": 116.27}, "sites": [["Pb", "4e", 0.3275, 0.1762, 0.8276], ["Cr", "2a", 0, 0, 0], ["Cl", "4e", 0.0831, 0.7481, 0.3767], ["Cl", "4e", 0.2806, 0.753, 0.1943], ["Cl", "4e", 0.3419, 0.2249, 0.0441]], "relaxed_in": "r²SCAN+U+rVV10 (U = 1 eV on Cr)", "starting_structure": "a calculated one from the Alexandria database"}, "values": {"neel_temperature_K": 3.0, "mean_field_temperature_K": 4.0, "curie_weiss_temperature_K": -0.32, "model_keeps_the_order": true, "magnon_bandwidth_meV": 0.75, "fastest_magnon_speed_km_per_s": 0.37, "slowest_magnon_speed_km_per_s": 0.14, "mean_spins_with_what_they_induce_μB": {"Cr": 4.0}, "chief_couplings": [{"pair": "Cr–Cr", "distance_Å": 7.53, "neighbours": 4, "spins": "parallel", "J_meV": 0.12}, {"pair": "Cr–Cr", "distance_Å": 7.76, "neighbours": 4, "spins": "opposed", "J_meV": -0.15}, {"pair": "Cr–Cr", "distance_Å": 8.49, "neighbours": 2, "spins": "opposed", "J_meV": 0.02}]}, "ground_state": {"method": "r²SCAN+U+rVV10", "program": "dft", "energy_above_hull_meV_per_atom": 33, "magnetic_order": "antiferromagnetic"}, "notes_on_the_results": {"notes": ["They are fitted to E = −Σ J e·e over pairs of unit vectors, so a positive J favours parallel spins. There are 5 couplings, out to 8.5 Å, which take in those of longer bonds. Of the couplings, 2 are too small to tell from none, and taken as none. The fit has no separate term for one bond within that reach, at 8.49 Å, so its coupling is either missing or taken in by others. The fit misses the energies by 0.01 meV per spin, where those energies span 1.1 meV per spin.", "All of one atom's couplings add up to: Cr +1.03 meV. In such a sum each counts as positive where it favours this order. In the model, parallel spins lie 0.56 meV per spin above this order, with the structure held.", "In the model this order is stable against every small turn, so no spiral, canting or other order lies lower.", "The remaining notes are on the crystal's structure and ground state.", "The crystal's relaxation moved far from the starting structure.", "The ground state's band edges weren't searched for again with spin–orbit coupling, so its gap with that may be too wide."]}, "run_times": {"this_property": ["r²SCAN+U+rVV10 single point, 13 runs (spin-polarised): from 7 s (18 atoms, 24 k-points) to 41 s (36 atoms, 16 k-points) on 16 vCPUs (Intel Xeon), summing to 3.9 min.", "UppASD, classical Heisenberg Monte Carlo temperature scan with the model's ground state and spin waves (4 spins and 20 couplings per cell, supercells of some thousands of spins): 30 s on 16 vCPUs (AMD EPYC).", "Together these used 71 vCPU-minutes."]}}